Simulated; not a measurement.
{"formula": "BaMgF4", "space_group": "Cmc2_1", "property": "the elastic constants, and the bulk, shear and Young's moduli", "method": {"name": "small strains, starting from the crystal as relaxed in optB86b-vdW", "program": "VASP 6.6.1", "run_in": "optB86b-vdW", "as_run": ["VASP strained the relaxed crystal, in optB86b-vdW."], "by_quantity": ["bulk modulus: optB86b-vdW, Hill's mean"], "in_general": "The cell is strained slightly along each independent direction, its atoms are relaxed, and the elastic constants are read from the stresses, in the ground state's own method and magnetic order. The moduli are Hill's means for a dense polycrystal at 0 K. They say how a perfect crystal gives at first, and nothing of when it yields or breaks. Our DFT code, VASP or ABINIT gives the forces and stresses, and our own scripts fit the constants to them. Outside our DFT code they also relax the atoms, and they correct VASP's stress for its cutoff."}, "notes": ["VASP strained the relaxed crystal, in optB86b-vdW."], "values": {"bulk_modulus_in_GPa": 59, "shear_modulus_in_GPa": 32, "Young's_modulus_in_GPa": 81}, "structure": {"cell": {"a": 4.136, "b": 14.544, "c": 5.834}, "sites": [["Ba", "4a", 0, 0.1487, 0], ["Mg", "4a", 0, 0.4142, 0.0387], ["F", "4a", 0, 0.0792, 0.5483], ["F", "4a", 0, 0.3027, 0.2346], ["F", "4a", 0, 0.3341, 0.7708], ["F", "4a", 0, 0.4734, 0.3533]], "relaxed_in": "optB86b-vdW", "starting_structure": "a measured one from the Crystallography Open Database"}, "notes_on_the_results": {"notes": ["Elastic constants in GPa (atoms relaxed under strains of about 1%, x along a and y in the plane of a and b): C₁₁ = 136, C₁₂ = 35.0, C₁₃ = 63.9, C₂₂ = 78.0, C₂₃ = 27.4, C₃₃ = 97.0, C₄₄ = 22.7, C₅₅ = 53.1, C₆₆ = 31.7.", "A polycrystal, by Hill's mean: bulk modulus 59.2 GPa, shear modulus 32.0 GPa, Young's modulus 81.4 GPa, Poisson's ratio 0.27."]}, "run_times": {"this_calculation": ["The learned potential PET-OMat, finite-difference Hessian to precondition DFT's relaxation, 7 runs (12 atoms): 12 to 14 s each on 4 vCPUs (AMD EPYC), summing to 96 s.", "VASP, optB86b-vdW relaxation in a fixed cell for the elastic constants, 7 runs (12 atoms, 135 k-points): from 2.8 min (2 steps) to 5.7 min (3 steps) on 16 vCPUs, summing to 31 min.", "Together these used 8.4 vCPU-hours."]}}